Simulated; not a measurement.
{"formula": "Rb2LiSbBr6", "space_group": "Fm-3m", "property": "refractive index and optical absorption", "method": {"name": "r²SCAN+rVV10 by independent particles, moved to HSE06's gap, without excitons, local fields, phonons or spin–orbit coupling", "program": "dft", "known_error": "In our tests on 54 crystals with direct gaps over 1.2 eV, it missed the refractive index measured below the gap by 3% on average, while Abbe numbers were about a quarter too high, and absorption near the edge was often only half the measured."}, "notes": ["The onsets share the error of HSE06's gap. In our tests on 31 oxides and halides of Zn, Cd, Ga, In, Ge, Sn or Sb, HSE06's gap was nearly always narrower than the measured one, by 0.55 eV on average.", "The remaining notes are on the crystal's structure and ground state.", "The gap of a halide in r²SCAN+rVV10 is typically 25 to 35% too narrow, by our tests."], "caution": "Some of these results are doubtful; see the notes after them.", "structure": {"cell": {"a": 10.886}, "sites": [["Rb", "8c", 0.25, 0.25, 0.25], ["Li", "4a", 0, 0, 0], ["Sb", "4b", 0.5, 0.5, 0.5], ["Br", "24e", 0.2452, 0, 0]], "relaxed_in": "r²SCAN+rVV10", "starting_structure": "a calculated one from the Alexandria database"}, "values": {"refractive_index_at_long_wavelengths": 2.03, "electronic_permittivity": 4.12, "refractive_index_at_589_nm": 2.15, "abbe_number": 11, "onset_of_direct_absorption_at_1_per_μm_eV": 3.49, "onset_above_band_gap_eV": 0.52, "onset_of_direct_absorption_at_10_per_μm_eV": 3.53, "direct_absorption_at_589_nm_per_μm": 0, "efficiency_of_an_ideal_solar_cell_0.5_μm_thick_by_direct_absorption_percent": 1.1}, "ground_state": {"method": "r²SCAN+rVV10", "program": "dft", "energy_above_hull_meV_per_atom": 27, "magnetic_order": "none"}, "notes_on_the_results": {"notes": ["Every transition is moved up by 0.42 eV, which makes the least direct gap 3.49 eV, as in HSE06. The band gap in HSE06 is 2.98 eV, and without phonons nothing is absorbed between the two.", "The transition across r²SCAN+rVV10's least direct gap, at L, is allowed: its Kane energy 2|p|²/m is 1.68 eV, as a mean over polarisations.", "Up to 10 eV, the mean ε₂, smoothed by 0.1 eV, has peaks of 4.3 at 3.8 eV, 5.5 at 4.2 eV, 4.6 at 5.4 eV and 5.8 at 8.5 eV.", "Sunlight (AM1.5G) offers 2.0 mA/cm² above the band gap of 2.98 eV, of which a film 500 nm thick on a mirror, with no reflection at its front, absorbs 0.4 by direct transitions. With only the radiative loss of a perfect absorber with that gap, a film's efficiency would be 1.1%. With so indirect a gap a real film also absorbs with a phonon's help, as silicon does, and could be far more efficient.", "Spin–orbit coupling, which is left out, narrows the least direct gap by 0.09 eV, and may move the onsets by as much."]}, "run_times": {"this_property": ["HSE06 single point with band energies, 2 runs (10 atoms, 3×3×3 k-mesh): 18 s (bands at 3 k-points) and 18 s (bands at 1 k-point) on 16 vCPUs (Intel Xeon).", "r²SCAN+rVV10 single point with independent-particle optics (10 atoms, 4×4×4 k-mesh, 96 bands, k·p interpolation between the k-points): 31 s on 4 vCPUs (Intel Xeon).", "r²SCAN+rVV10 single point with independent-particle optics (10 atoms, 4×4×4 k-mesh, 1 k-point for the optics, 24 empty bands): 20 s on 4 vCPUs (Intel Xeon).", "Together these used 13 vCPU-minutes."]}}